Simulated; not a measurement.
{"formula": "Y12Cu6Al", "space_group": "Im-3", "property": "electric field gradients and quadrupole couplings", "method": {"name": "r²SCAN", "program": "dft", "known_error": "In our tests on 74 crystals, 83 quadrupole couplings of various elements lay typically 10% from the measured ones, and within 25% four times in five, though small ones can be far off."}, "notes": ["The gradients are for atoms at rest. Vzz is the tensor's principal value of largest size. A coupling is the size of eQVzz/h, for the isotope's tabulated quadrupole moment Q (Stone, IAEA, INDC(NDS)-0833, 2021)."], "caution": "Some of these results are doubtful; see the notes after them.", "structure": {"cell": {"a": 9.857}, "sites": [["Y", "24g", 0, 0.1873, 0.2981], ["Cu", "12e", 0.1232, 0, 0.5], ["Al", "2a", 0, 0, 0]], "relaxed_in": "r²SCAN", "starting_structure": "a calculated one from the Alexandria database"}, "values": {"sites": {"Y": {"Vzz_1e21_V_per_m2": -3.48, "asymmetry": 0.39}, "Cu": {"Vzz_1e21_V_per_m2": 7.18, "asymmetry": 0.86, "Vzz_axis": "along ⟨100⟩", "isotope": "63Cu", "quadrupole_coupling_size_MHz": 38.2, "highest_NQR_line_MHz": 21.3}, "Al": {"Vzz_1e21_V_per_m2": 0.0}}}, "ground_state": {"method": "r²SCAN", "program": "dft", "energy_above_hull_meV_per_atom": 6, "magnetic_order": "none"}, "notes_on_the_results": {"notes": ["By Löwdin's projections, Cu's d orbitals hold 9.68 electrons, and dxy + dx²−y² − (dxz + dyz)/2 − dz² is +0.02, with z along the axis of Vzz. These counts move charge from anions to cations, so they compare only between sites with like neighbours, and to about 0.03 electron. A positive imbalance makes Vzz more positive, but uneven p orbitals, which aren't counted, often outweigh it.", "At Y, a coarser mesh of k-points may change the gradient by up to a quarter, or by 0.04 × 10²¹ V/m² where it is small.", "Where the asymmetry is near 1, Vzz's sign and axis say little."]}, "run_times": {"this_property": ["r²SCAN single point with electric field gradients, 2 runs (19 atoms): 13 s (6×6×6 k-mesh) and 17 s (8×8×8 k-mesh) on 16 vCPUs (Intel Xeon).", "r²SCAN single point (19 atoms, 6×6×6 k-mesh): 11 s on 16 vCPUs (Intel Xeon).", "Together these used 11 vCPU-minutes."]}}